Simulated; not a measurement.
{"material": "hydrogenated amorphous silicon, with 10% H", "defect": "Al in place of Si", "method": "These results are calculated by density functional theory, in the hybrid HSE06 unless a key names another functional. The film is modelled by 6 periodic cells, with no surface, which were chosen from 20 for a low energy, a wide gap and few dangling bonds. First learned NEP potentials quenched them from the melt at about 20 K/ps and a chosen density, with springs against gas molecules, and the learned PET-MAD-S 1.6 annealed those. r²SCAN then aged each by keeping whichever of over 100 local disturbances lowered it, and r²SCAN+rVV10 relaxed it to zero stress. Plain r²SCAN then relaxed its atoms once more. Each site is a random Si atom of a cell. The film only relaxes about the defect, and isn't melted or annealed with it, so an impurity that was there during growth may be bonded otherwise. A plane-wave PAW code relaxed each charge at fixed volume and spin, first in r²SCAN (500 eV) from distorted starts and from the neighbouring charges' structures, and then in HSE06 (450 eV) from the best of those, at Γ. Spin–orbit coupling and zero-point motion are left out. Charged cells have Kumagai and Oba's correction, and vertical levels that of Gake et al., both in our own code, with the film's dielectric constants from perturbation theory in r²SCAN, at Γ in one to three of its cells.", "known_error": "The cell's size and the search weren't tested for this film. In oxides and nitrides each moved a site's level in HSE06 by about 0.2 eV. Three of its six cells have a three-fold Si of their own, and HSE06 gaps about 0.35 eV narrower. A state with no unpaired electron may hold its pair away from any added defect.", "check_against_measurements": "Only one quantity was checked in this film. In HSE06, the U of the dangling bond that an H vacancy leaves was 0.15 eV, with a standard deviation of 0.24 over four sites, against about 0.3 from spin resonance.", "definitions": "A level is the Fermi level at which two relaxed charges are equal in energy, whatever barrier lies between them. A vertical level keeps the atoms of its first charge, and has no attraction between electron and hole. Each method's edges are its own highest filled and lowest empty levels of the same cell with nothing added. They can be tail states, and they and the film's own traps can lie on the miscoordinated atoms that a fast quench leaves. U is the level at which a charge gains an electron less that at which it loses one. It is given only at sites where every carrier is on or beside the defect, and the spin on the Al changes in both steps with no bond between anions made or broken, so its mean needn't be the difference of the mean levels. A carrier counts as spread if under about half of it lies in a sphere of 15 atoms' volume. So small a cell can't hold a shallow, hydrogen-like state. A state with no unpaired electron is spin-restricted. Each method has its own state of each charge, which is the lowest that it found, except that one with a spread carrier has to be 0.7 eV lower to count, and one with a carrier trapped elsewhere 0.5 eV. Charges that weren't tried can be lower, as the film itself can trap further carriers. A bond is any contact within 0.45 Å of the covalent radii's sum that no third atom bridges at over 80°. Formation energies have the Fermi level at the method's own valence edge, and exchange atoms with fcc Al and Si. They leave out what the glass itself gained, where undoing the defect shows a gain. An atom's spin or share is that in its Voronoi cell.", "charges_tried": ["0", "−1"], "site": "1 of 6", "place_angstrom": [3.53, 6.15, 3.29], "bonds_of_the_Si_that_was_there_in_r2scan": "Si at 2.30, Si at 2.30, Si at 2.40, Si at 2.44 Å", "the_host_cells_atoms_by_number_of_bonds_in_r2scan": {"H": {"1": 12}, "Si": {"4": 108}}, "structure_before_relaxing_made_from_the_r2scan_host": {"lattice_angstrom": [[12.889, 0.17, -0.217], [0.167, 13.565, -0.238], [-0.216, -0.236, 13.363]], "positions_angstrom": {"H1": [11.04, 7.11, 0.62], "H2": [-0.08, 4.54, 3.49], "H3": [2.37, 5.29, 12.05], "H4": [11.3, 13.44, 1.04], "H5": [10.95, 6.59, 2.96], "H6": [0.14, 6.29, 12.87], "H7": [2.85, 7.66, 13.01], "H8": [1.88, 4.07, 1.22], "H9": [12.53, 2.19, 10.69], "H10": [13.6, 1.8, 12.94], "H11": [11.26, 4.22, 6.18], "H12": [11.87, 16.85, 12.92], "Si13": [7.2, 9.91, 1.19], "Si14": [7.74, 13.59, 6.39], "Si15": [0.79, 6.51, 9.7], "Si16": [7.3, 9.81, 12.26], "Si17": [10.1, 4.69, 5.36], "Si18": [12.51, 6.84, 5.56], "Si19": [3.3, 1.0, 10.6], "Si20": [12.1, 7.32, 7.86], "Si21": [2.73, 10.0, 1.83], "Si22": [7.11, 1.82, 1.74], "Si23": [12.41, 10.38, 4.37], "Si24": [8.63, 8.16, 4.4], "Si25": [8.63, 10.06, 5.85], "Si26": [6.67, 7.94, 8.61], "Si27": [12.18, 0.68, 5.45], "Si28": [2.74, 4.73, 5.06], "Si29": [6.55, 12.12, 1.31], "Si30": [5.68, 8.16, 1.5], "Si31": [8.85, 8.09, 11.91], "Si32": [3.01, -0.19, 2.15], "Si33": [8.84, 5.26, 7.19], "Si34": [2.57, 7.98, 9.45], "Si35": [10.52, 6.75, 4.38], "Si36": [0.37, 12.79, 8.56], "Si37": [8.28, 6.93, 9.95], "Si38": [11.86, 2.97, 9.6], "Si39": [2.83, 12.03, 5.29], "Si40": [8.36, 3.12, 7.87], "Si41": [6.44, 4.75, 3.54], "Si42": [3.37, 1.85, 3.01], "Si43": [0.52, 2.55, 5.99], "Si44": [6.31, 3.34, 8.95], "Si45": [7.92, 2.17, 5.82], "Si46": [7.96, 12.0, 4.7], "Si47": [7.2, 4.87, 10.49], "Si48": [5.27, 11.26, 8.05], "Si49": [3.27, 5.66, 7.13], "Si50": [4.77, 13.22, 0.17], "Si51": [-0.53, 1.94, 0.09], "Si52": [9.77, 1.88, 9.19], "Si53": [3.33, 10.41, 6.92], "Si54": [5.31, 5.78, 11.46], "Si55": [7.38, 10.09, 7.91], "Si56": [8.96, 11.33, 9.28], "Si57": [5.1, 9.39, 11.62], "Si58": [11.23, -0.63, 7.12], "Si59": [5.32, 4.5, 7.15], "Si60": [4.34, 11.01, 10.21], "Si61": [1.08, 8.42, 5.25], "Si62": [9.56, 7.34, 0.65], "Si63": [3.18, 3.35, 1.2], "Si64": [11.04, 8.89, 11.68], "Si65": [2.74, 2.32, 5.22], "Si66": [3.4, 12.59, 11.56], "Si67": [0.82, 2.89, 8.31], "Si68": [5.51, 1.2, 9.68], "Si69": [9.07, 9.03, 2.28], "Si70": [2.51, 8.21, 3.39], "Si71": [5.59, 1.37, 13.16], "Si72": [6.78, 6.31, 6.9], "Si73": [9.65, 12.59, 3.15], "Si74": [3.36, 0.49, 6.68], "Si75": [6.97, 0.52, 11.44], "Si76": [10.9, 4.94, 10.6], "Si77": [6.19, 6.14, 0.37], "Si78": [11.5, 10.67, 0.2], "Si79": [1.31, 10.7, 8.21], "Si80": [4.8, 4.94, 1.81], "Si81": [0.95, 12.86, 2.15], "Si82": [2.13, 4.72, 9.05], "Si83": [6.66, 6.88, 4.64], "Si84": [9.43, 13.34, 8.03], "Si85": [10.85, 10.54, 2.5], "Si86": [8.96, 4.08, 11.84], "Si87": [2.75, 8.11, 7.05], "Si88": [10.99, 13.98, 11.73], "Si89": [3.35, 4.56, 11.19], "Si90": [10.7, 1.03, 3.76], "Si91": [4.85, 7.64, 10.11], "Si92": [3.99, 8.97, 0.12], "Si93": [-0.57, 12.32, 10.66], "Si94": [8.46, 5.28, 0.55], "Si95": [9.68, -1.23, 13.13], "Si96": [5.62, 13.51, 7.45], "Si97": [1.31, 11.53, 11.89], "Si98": [2.2, 10.1, 10.24], "Si99": [4.9, 8.12, 3.74], "Si100": [0.87, 11.08, 0.68], "Si101": [8.18, 3.78, 2.34], "Si102": [5.59, 1.43, 3.6], "Si103": [3.87, 11.63, 3.27], "Si104": [8.09, 11.86, 11.38], "Si105": [10.17, 6.26, 8.78], "Si106": [6.0, 12.57, 3.51], "Si107": [10.96, 10.7, 6.18], "Si108": [0.43, 4.64, 4.9], "Si109": [11.1, 10.47, 9.89], "Si110": [8.99, 1.77, 11.36], "Si111": [0.68, 12.28, 4.44], "Si112": [8.54, 13.32, 1.21], "Si113": [12.14, 9.67, 7.92], "Si114": [5.94, 3.19, 5.21], "Si115": [12.28, 6.76, 11.39], "Si116": [9.37, 2.87, 4.13], "Si117": [3.66, 2.54, 12.36], "Si118": [1.92, 0.86, 8.64], "Si119": [11.98, 0.97, 1.84], "Al120": [3.53, 6.15, 3.29]}}, "gap_in_hse06_ev": 1.55, "gap_in_r2scan_ev": 1.18, "levels": [{"charges": "0/−1", "above_valence_edge_in_hse06_ev": 0.64, "below_conduction_edge_in_hse06_ev": 0.92, "above_valence_edge_in_r2scan_ev": 0.44, "notes_on_hse06": ["Here the spin changes on the atoms beside the Al, and hardly on the Al itself."]}], "vertical_levels": [{"from_charge": "0", "to_charge": "−1", "above_valence_edge_in_hse06_ev": 0.85, "below_conduction_edge_in_hse06_ev": 0.7}, {"from_charge": "−1", "to_charge": "0", "above_valence_edge_in_hse06_ev": 0.46, "below_conduction_edge_in_hse06_ev": 1.09}], "states_in_hse06": [{"charge": "0", "unpaired_electrons": 1, "carriers": "on or beside the defect", "lowest_of_the_charges_tried_at_fermi_levels": "below 0.64 eV", "formation_energy_in_r2scan_ev": 0.36, "bonds_of_the_added_Al": "Si at 2.37, Si at 2.41, Si at 2.45 Å", "shortest_new_or_shortened_bonds_of_the_film": ["Si70–Si99 at 2.39 Å"], "atoms_with_most_spin": [{"atom": "Si99", "spin": 0.42, "from_the_added_atom_angstrom": 2.8, "bonds": "Si at 2.35, Si at 2.38, Si at 2.39 Å"}, {"atom": "Si70", "spin": 0.12, "from_the_added_atom_angstrom": 2.4, "bonds": "Si at 2.36, Si at 2.39, Si at 2.39, Al at 2.41 Å"}, {"atom": "Al120", "spin": 0.12}], "unpaired_electrons_tried_in_either_method": [1], "starts": {"HSE06": 3, "r²SCAN": 12}, "largest_force_ev_per_angstrom": 0.011, "relaxed_positions_of_atoms_that_moved_over_0.15_angstrom": {"Si99": [4.98, 8.34, 3.71], "Al120": [3.45, 6.02, 3.26]}}, {"charge": "−1", "unpaired_electrons": 0, "lowest_of_the_charges_tried_at_fermi_levels": "above 0.64 eV", "formation_energy_in_r2scan_ev": 0.8, "correction_included_in_hse06_ev": 0.11, "bonds_of_the_added_Al": "Si at 2.35, Si at 2.37, Si at 2.49 Å", "shortest_new_or_shortened_bonds_of_the_film": ["Si70–Si99 at 2.49 Å"], "unpaired_electrons_tried_in_either_method": [0], "starts": {"HSE06": 1, "r²SCAN": 10}, "largest_force_ev_per_angstrom": 0.01, "relaxed_positions_of_atoms_that_moved_over_0.15_angstrom": {"Si83": [6.51, 6.93, 4.56], "Si99": [4.95, 8.57, 3.81]}}], "converged_relaxations_on_16_vcpus": {"HSE06": {"count": 4, "median_seconds": 142, "longest_seconds": 173}, "r²SCAN": {"count": 22, "median_seconds": 36, "longest_seconds": 71}}}